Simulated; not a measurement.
{"formula": "Ti2CoP", "space_group": "P2_1/m", "property": "magnetic ground state among collinear orders", "method": {"name": "r²SCAN", "program": "dft", "known_error": "On metals of V to Ni other than oxides and halides in our tests, it told rightly whether a magnet has a net moment or is an antiferromagnet in 82 of 96, made strong magnets' net moments 14% too large on average, and gave moments to 13 of 22 that have no magnetic order. Its competing phases and elements may have used any of our builds. Put on one zero, their energies agreed within 0.13 meV per atom in nine of ten, but about one magnetic run in fifty ended in another state."}, "notes": ["r²SCAN puts the magnetic metals Cr, Fe and Co too low in energy beside many of their compounds, so one that has been made can seem unstable, most of all where that element is among its competing phases."], "values": {"magnetic_order": "none", "kind_of_order_is_decided_in_this_method": true, "net_moment_μB_per_formula_unit": 0.0}, "structure": {"cell": {"a": 4.882, "b": 3.465, "c": 6.925, "beta": 109.67}, "sites": [["Ti", "2e", 0.204, 0.25, 0.4186], ["Ti", "2e", 0.7304, 0.25, 0.9354], ["Co", "2e", 0.1349, 0.25, 0.7918], ["P", "2e", 0.6337, 0.25, 0.29]], "relaxed_in": "r²SCAN", "starting_structure": "a calculated one from the Alexandria database"}, "ground_state": {"method": "r²SCAN", "program": "dft", "energy_above_hull_meV_per_atom": 109}, "notes_on_the_results": {"notes": ["No lower state came from starting with parallel or opposed spins."]}}